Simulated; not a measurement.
{"formula": "Cs2NaHoCl6", "space_group": "Fm-3m", "property": "relaxed structure and formation energy", "method": {"name": "r²SCAN+rVV10", "program": "our DFT code", "known_error": "On compounds with a large volume per atom in our tests, it missed measured formation enthalpies by 0.06 eV per atom and volumes by 1.7% on average. Its competing phases and elements may have used one too. Put on one zero, their energies agreed within 0.13 meV per atom in nine of ten, but about one magnetic run in fifty ended in another state."}, "notes": ["A learned potential took the relaxation's first steps, and DFT finished it. No distortion of lower symmetry was looked for, except any that an order of spins or orbitals brings, so the crystal may be unstable against one.", "The hull is built from a list of measured and predicted phases of these elements, in the same method. Most of those were relaxed by a learned potential and then loosely by DFT, which in a few left the potential's cell as it was.", "Our list of phases has no other structure of this formula, so none was compared.", "Ho is calculated as trivalent, with its 4f electrons held in the core, so their moment and levels are left out. Its PAW file is pslibrary's, regenerated with an added f projector that was set by agreement with VASP.", "The gap in r²SCAN+rVV10 is usually too narrow, but the 4f levels that are left out, above all Pr's and Tb's, can really lie inside a wide gap, and make the real one narrower still."], "values": {"formation_energy_eV_per_atom": -2.545, "energy_above_hull_meV_per_atom": 0, "band_gap_eV": 5.77, "gap_is_direct": true, "least_direct_gap_eV": 5.77, "density_g_per_cm3": 3.71, "volume_Å3_per_atom": 29.86, "magnetic_order_without_4f_moments": "none", "dimensions_of_bonding": 3, "is_polar": false, "nearest_neighbours_Å": {"Ho–Cl": 2.6, "Na–Cl": 2.7, "Cs–Cl": 3.75}, "neighbours": {"Cs": "12 Cl at 3.75 Å [CsCl₁₂ cuboctahedron]", "Na": "6 Cl at 2.70 Å [NaCl₆ octahedron]", "Ho": "6 Cl at 2.60 Å [HoCl₆ octahedron]", "Cl": "1 Ho at 2.60 Å, 1 Na at 2.70 Å and 4 Cs at 3.75 Å"}, "lowest_mixture_of_other_formulas": [{"formula": "Cs2HoCl5", "space_group": "Pnma", "share_of_atoms": 0.8, "formation_energy_eV_per_atom": -2.607, "structure_is_from": "the Materials Project"}, {"formula": "NaCl", "space_group": "Fm-3m", "share_of_atoms": 0.2, "formation_energy_eV_per_atom": -2.147, "structure_is_from": "the Materials Project"}], "energy_above_that_mixture_meV_per_atom": -30}, "structure": {"cell": {"a": 10.611}, "sites": [["Cs", "8c", 0.25, 0.25, 0.25], ["Na", "4a", 0, 0, 0], ["Ho", "4b", 0.5, 0.5, 0.5], ["Cl", "24e", 0.2548, 0, 0]], "relaxed_in": "r²SCAN+rVV10", "before_relaxation": {"source": "a calculated one from the Materials Project", "space_group": "Fm-3m", "cell": {"a": 10.856}, "sites": [["Cs", "8c", 0.25, 0.25, 0.25], ["Na", "4a", 0, 0, 0], ["Ho", "4b", 0.5, 0.5, 0.5], ["Cl", "24e", 0.2577, 0, 0]]}}, "notes_on_the_results": {"notes": ["The formation energy is relative to bcc Cs, bcc Na, hcp Ho (with weak ferromagnetic 5d moments in r²SCAN+rVV10; another order or stacking of that metal may lie slightly lower) and Cl₂ molecules.", "The relaxed crystal is itself among the listed phases, one from the Materials Project, and the Materials Project or the COD lists a sample in its space group.", "Formation energies here have false steps from one lanthanide to the next. The energy above the hull mostly cancels these steps. These calculations overstate the lanthanides' contraction. In our r²SCAN tests against measured cells, insulators' volumes were typically 2% too large with Pr or Nd and 1 to 2% too small with Dy to Tm, against 0.5% too large with Y, La or Lu.", "No moments survive from a start with parallel spins.", "The band gap is direct, at Γ."]}, "run_times": {"relaxation_and_ground_state": ["Our DFT code, r²SCAN+rVV10 single point, 2 runs (10 atoms): 7 s (5×5×5 k-mesh) and 10 s (3×3×3 k-mesh, spin-polarised) on 4 vCPUs (AMD EPYC).", "Our DFT code, r²SCAN+rVV10 relaxation (10 atoms, 3×3×3 k-mesh, 5 steps): 11 s on 4 vCPUs (AMD EPYC).", "Our DFT code, r²SCAN+rVV10 single point with band energies, 2 runs (10 atoms, 3×3×3 k-mesh): 7 s (bands at 20 k-points) and 7 s (bands at 2 k-points) on 4 vCPUs (AMD EPYC).", "Together these used 2.8 vCPU-minutes."]}}